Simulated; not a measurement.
{"formula": "CaY3Zr2N6", "space_group": "C2/m", "property": "relaxed structure and formation energy", "method": {"name": "r²SCAN", "program": "dft", "known_error": "On compounds other than oxides and halides in our tests, it missed measured formation enthalpies by 0.06 eV per atom and volumes by 1.6% on average. Its competing phases and elements may have used any of our builds. Put on one zero, their energies agreed within 0.13 meV per atom in nine of ten, but about one magnetic run in fifty ended in another state."}, "notes": ["A learned potential took the relaxation's first steps, and DFT finished it. No distortion of lower symmetry was looked for, except any that an order of spins or orbitals brings, so the crystal may be unstable against one.", "The hull is built from a list of measured and predicted phases of these elements, in the same method. Most of those were relaxed by a learned potential and then loosely by DFT, which in a few left the potential's cell as it was.", "In our tests the cohesive energies of 22 transition metals missed by 0.4 eV per atom on average, and a compound carries its elements' errors in proportion.", "The states at the Fermi level are averaged over about 0.1 eV.", "A label such as Y1 counts that element's sites, in the structure's order.", "Our list of phases has no other structure of this formula, so none was compared."], "values": {"formation_energy_eV_per_atom": -1.872, "energy_above_hull_meV_per_atom": 34, "cohesive_energy_eV_per_atom": 6.42, "band_gap_eV": 0.0, "states_at_fermi_level_per_eV_per_atom": 0.14, "unenhanced_sommerfeld_coefficient_mJ_per_K2_per_mol_of_atoms": 0.33, "density_g_per_cm3": 5.83, "volume_Å3_per_atom": 13.62, "magnetic_order": "none", "dimensions_of_bonding": 3, "is_polar": false, "nearest_neighbours_Å": {"Zr–N": 2.2, "Y–N": 2.35, "Ca–N": 2.44}, "neighbours": {"Ca": "6 N at 2.44 Å [CaN₆ octahedron, angles 84 to 96°]", "Y1": "6 N (4 at 2.35 and 2 at 2.44 Å), 4 Zr at 3.35 Å and 6 Y at 3.37 Å [YN₆ octahedron, angles 85 to 95°]", "Y2": "6 N (1 at 2.35, 4 at 2.46 and 1 at 2.51 Å), 2 Ca at 3.35 Å, 6 Y (4 at 3.37 and 2 at 3.40 Å) and 4 Zr (1 at 3.38, 1 at 3.40 and 2 at 3.41 Å) [YN₆ octahedron, angles 86 to 93°]", "Zr": "6 N at 2.20 to 2.35 Å, 6 Y at 3.35 to 3.41 Å, 2 Ca at 3.36 Å and 4 Zr (2 at 3.37 and 2 at 3.43 Å) [ZrN₆ octahedron, angles 86 to 93°]", "N1": "2 Zr at 2.31 Å, 3 Y (1 at 2.35 and 2 at 2.46 Å) and 1 Ca at 2.44 Å", "N2": "3 Zr (2 at 2.34 and 1 at 2.35 Å) and 3 Y (1 at 2.44 and 2 at 2.46 Å)", "N3": "1 Zr at 2.20 Å, 3 Y (2 at 2.35 and 1 at 2.51 Å) and 2 Ca at 2.44 Å"}, "shortest_distances_of_other_pairs_Å": {"Ca–Ca": 3.37}, "lowest_mixture_of_other_formulas": [{"formula": "Y5ZrN6", "space_group": "C2/m", "share_of_atoms": 0.6, "formation_energy_eV_per_atom": -1.976, "structure_is_from": "Alexandria"}, {"formula": "CaZr2N3", "space_group": "P-3m1", "share_of_atoms": 0.2, "formation_energy_eV_per_atom": -1.836, "structure_is_from": "our own calculations"}, {"formula": "CaZrN2", "space_group": "R-3m", "share_of_atoms": 0.2, "formation_energy_eV_per_atom": -1.767, "structure_is_from": "the Materials Project"}], "energy_above_that_mixture_meV_per_atom": 34}, "structure": {"cell": {"a": 14.674, "b": 3.371, "c": 6.782, "beta": 103.09}, "sites": [["Ca", "2a", 0, 0, 0], ["Y", "2c", 0, 0, 0.5], ["Y", "4i", 0.3348, 0, 0.1656], ["Zr", "4i", 0.3355, 0, 0.6679], ["N", "4i", 0.1708, 0, 0.1017], ["N", "4i", 0.171, 0, 0.5738], ["N", "4i", 0.4894, 0, 0.7359]], "relaxed_in": "r²SCAN", "before_relaxation": {"source": "a calculated one from the Alexandria database", "space_group": "C2/m", "cell": {"a": 14.761, "b": 3.389, "c": 6.817, "beta": 103.06}, "sites": [["Ca", "2a", 0, 0, 0], ["Y", "2c", 0, 0, 0.5], ["Y", "4i", 0.3346, 0, 0.1658], ["Zr", "4i", 0.3354, 0, 0.6676], ["N", "4i", 0.1704, 0, 0.1009], ["N", "4i", 0.1706, 0, 0.5743], ["N", "4i", 0.4898, 0, 0.7367]]}}, "notes_on_the_results": {"notes": ["Through its 6 N, Ca shares edges with 2 Ca, 6 Y and 4 Zr, and corners with 6 Y. Through its 6 N, Y1 shares edges with 2 Ca, 6 Y and 4 Zr, and corners with 4 Ca and 2 Zr. Through its 6 N, Y2 shares edges with 2 Ca, 6 Y and 4 Zr, and corners with 1 Ca and 5 Zr. Through its 6 N, Zr shares edges with 2 Ca, 6 Y and 4 Zr, and corners with 6 Y.", "The formation energy is relative to fcc Ca, hcp Y (ferromagnetic in r²SCAN, unlike the real metal; the moments lower that metal by about 40 meV per Y atom), ω-Zr (lower in r²SCAN than its usual form) and N₂ molecules.", "No lower state came from starting with parallel spins."]}, "run_times": {"relaxation_and_ground_state": ["The learned potential PET-MAD, first guess at the structure, which DFT may not use (12 atoms): 19 s on 4 vCPUs (AMD EPYC).", "r²SCAN single point, 2 runs (12 atoms): 10 s (240 k-points, light settings) and 13 s (60 k-points, spin-polarised) on 4 vCPUs (AMD EPYC).", "r²SCAN single point, 3 runs (12 atoms): from 8 s (240 k-points, spin-polarised, light settings) to 12 s (640 k-points) on 16 vCPUs (AMD EPYC), summing to 29 s.", "r²SCAN relaxation (12 atoms, 270 k-points, 6 steps): 13 s on 16 vCPUs (AMD EPYC).", "r²SCAN single point with band energies (12 atoms, 288 k-points, bands at 404 k-points): 20 s on 16 vCPUs (AMD EPYC).", "Together these used 19 vCPU-minutes."]}}